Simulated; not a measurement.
{"formula": "CuGaTe2", "space_group": "I-42d", "property": "the elastic constants, and the bulk, shear and Young's moduli, in a hybrid", "method": {"name": "small strains in a hybrid, starting from the crystal as relaxed in PBE0", "program": "dft", "run_in": "PBE0", "as_run": ["The DFT code strained the relaxed crystal in PBE0. Its stresses are corrected for a coarse k-mesh by runs of r²SCAN."], "in_general": "The crystal is strained slightly along each independent direction, in the hybrid that relaxed it and its own magnetic order. Each cell's atoms are relaxed on a coarse k-mesh, and r²SCAN's change of stress on a fine one corrects for that, except in a magnetic or correlated insulator, or where a strain nearly closes r²SCAN's gap. The moduli are Hill's means at 0 K. The DFT code relaxes the crystal and each strained cell's atoms, and gives the stresses. Our own scripts combine them and fit the constants."}, "notes": ["The DFT code strained the relaxed crystal in PBE0. Its stresses are corrected for a coarse k-mesh by runs of r²SCAN."], "values": {"bulk_modulus_in_GPa": 53, "shear_modulus_in_GPa": 27, "Young's_modulus_in_GPa": 70}, "structure": {"cell": {"a": 6.059, "c": 12.012}, "sites": [["Cu", "4a", 0, 0, 0], ["Ga", "4b", 0, 0, 0.5], ["Te", "8d", 0.2437, 0.25, 0.125]], "relaxed_in": "PBE0", "starting_structure": "a calculated one from the Materials Project"}, "notes_on_the_results": {"notes": ["Elastic constants in GPa (atoms relaxed under strains of about 1%, x along a and y in the plane of a and b): C₁₁ = 76.3, C₁₂ = 40.0, C₁₃ = 41.1, C₃₃ = 77.0, C₄₄ = 36.5, C₆₆ = 36.1.", "A polycrystal, by Hill's mean: bulk modulus 52.7 GPa, shear modulus 27.4 GPa, Young's modulus 70.0 GPa, Poisson's ratio 0.28.", "Held at the hybrid's lattice and not its own, and with its atoms relaxed, r²SCAN gives a bulk modulus of 52.4 GPa and a shear modulus of 28.0 GPa."]}, "run_times": {"this_calculation": ["r²SCAN relaxation in a fixed cell for the elastic constants, 5 runs (8 atoms, 245 k-points): from 19 s (3 steps) to 54 s (4 steps) on 16 vCPUs, summing to 3.0 min.", "PBE0 relaxation in a fixed cell for the elastic constants, 4 runs (8 atoms, 75 k-points): from 41 s to 2.7 min (both of those: 4 steps) on 16 vCPUs, summing to 6.8 min.", "r²SCAN single point for the elastic constants, 8 runs (8 atoms): from 9 s (75 k-points) to 23 s (245 k-points) on 4 vCPUs (AMD EPYC), summing to 2.0 min.", "Together these used 2.7 vCPU-hours."]}}